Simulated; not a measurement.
{"formula": "ZnF2", "space_group": "Pa-3", "property": "band gap", "method": {"name": "HSE06, without phonons or spin–orbit coupling, but for the values that name the coupling", "program": "dft"}, "caution": "The crystal's structure or ground state is in some doubt; see the notes after the results.", "values": {"band_gap_eV": 6.09, "gap_type": "direct", "valence_top_at": "Γ", "conduction_bottom_at": "Γ", "least_direct_gap_eV": 6.09, "band_gap_with_spin_orbit_eV": 6.08}, "measured": ["Measured on ZnF2 (P42/mnm): band gap 7.0 eV."], "structure": {"cell": {"a": 5.016}, "sites": [["Zn", "4a", 0, 0, 0], ["F", "8c", 0.3419, 0.3419, 0.3419]], "relaxed_in": "r²SCAN", "starting_structure": "a calculated one from the Alexandria database"}, "ground_state": {"method": "r²SCAN", "program": "dft", "energy_above_hull_meV_per_atom": 33, "band_gap_eV": 4.31, "magnetic_order": "none"}, "notes_on_the_results": {"notes": ["The gap with spin–orbit coupling is HSE06's, less the 0.01 eV that the coupling takes from the gap in r²SCAN on this structure.", "The remaining notes are on the crystal's structure and ground state.", "The crystal lies 33 meV per atom above another structure of this formula, a measured one (COD 2103615) in space group P4_2/mnm."], "on_the_method": {"known_error": "In our tests on 19 halides to which it gave over 6 eV, HSE06 was 2 eV narrower than the measured gap on average."}}, "run_times": {"this_property": ["HSE06 single point with band energies (12 atoms, 54 k-points, bands at 2 k-points): 14 s on 16 vCPUs (AMD EPYC).", "r²SCAN+SOC single point with band energies (12 atoms, 5×5×5 k-mesh, with a search for the band edges over many further k-points): 5 s on 16 vCPUs (AMD EPYC).", "Together these used 5.1 vCPU-minutes.", "Of these, the runs added for a study of the band edges with spin–orbit coupling (methods run: r²SCAN+SOC) used 80 vCPU-seconds.", "A calculation may also rest on runs that weren't added for it."]}}